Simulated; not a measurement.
{"formula": "LaCo6Zn6", "space_group": "Immm", "property": "plasma frequency and Fermi velocity", "method": {"name": "r²SCAN", "program": "The DFT code and BoltzTraP2 26.3.1", "known_error": "In our tests on 28 metals, its plasma frequencies missed the measured ones by 13% in the median and were mostly too high, most of all in the magnets Fe and FeSn, at 1.7 and 2.6 times the measured."}, "notes": ["BoltzTraP2 interpolated the bands from 4508 irreducible k-points. The sums over the Fermi surface are at 300 K, without spin–orbit coupling. The plasma frequency is Drude's, unscreened. All electrons are taken to have one mean free path λ, which isn't calculated. Correlations that make electrons heavier are left out.", "These are the figures of the magnetic order that is given, and can change much with that order.", "The remaining notes are on the crystal's structure and ground state.", "r²SCAN puts the magnetic metals Cr, Fe and Co too low in energy beside many of their compounds, so one that has been made can seem unstable, most of all where that element is among its competing phases.", "r²SCAN can give a metal moments that are too large, or that the real one lacks, and can choose the wrong order."], "structure": {"cell": {"a": 4.881, "b": 8.675, "c": 8.584}, "sites": [["La", "2a", 0, 0, 0], ["Co", "4h", 0, 0.2579, 0.5], ["Co", "8k", 0.25, 0.25, 0.25], ["Zn", "4g", 0, 0.3421, 0], ["Zn", "4i", 0, 0, 0.3536], ["Zn", "4j", 0.5, 0, 0.2166]], "relaxed_in": "r²SCAN", "starting_structure": "a guess, made by putting other elements into a known structure and scaling its cell"}, "values": {"plasma_frequency_eV": 3.65, "rms_fermi_velocity_1e5_m_per_s": 4.38, "resistivity_times_mean_free_path_1e-16_ohm_m2": 19.6, "lowest_plasma_frequency_eV": 2.83, "highest_plasma_frequency_eV": 4.83, "resistivity_times_mean_free_path_along_best_axis_1e-16_ohm_m2": 12.1, "resistivity_times_mean_free_path_along_worst_axis_1e-16_ohm_m2": 28.6, "spin_polarisation_of_current_percent": 69}, "ground_state": {"method": "r²SCAN", "program": "dft", "energy_above_hull_meV_per_atom": 66, "magnetic_order": "ferromagnetic"}, "notes_on_the_results": {"notes": ["The plasma frequency is 4.83 eV along b, 2.96 along c and 2.83 along a, with a root mean square of 3.65.", "The resistivity times λ is 12.1 × 10⁻¹⁶ Ω m² along b, 27.9 along c and 28.6 along a, with a harmonic mean of 19.6.", "The mean plasma frequency is 3.35 eV for the majority spin and 1.45 eV for the minority spin, which add in squares. In these sums the two spins have 0.17 and 0.20 states per eV and atom, with root-mean-square velocities of 5.95 and 2.35 × 10⁵ m/s. With one relaxation time, the current's spin polarisation is 69%, in favour of the majority spin."]}, "run_times": {"this_property": ["r²SCAN single point with band energies, 20 runs (13 atoms, 500 k-points, spin-polarised): from 27 s (bands at 72 k-points) to 2.0 min (bands at 320 k-points) on 16 vCPUs (Intel Xeon), summing to 26 min.", "BoltzTraP2, band interpolation and Boltzmann transport, 4 runs (13 atoms): from 10 s (16 bands, 72 irreducible k-points) to 22 s (17 bands, 1,408 irreducible k-points) on 4 vCPUs (AMD EPYC), summing to 56 s.", "BoltzTraP2, band interpolation and Boltzmann transport (13 atoms, 16 bands, 4,508 irreducible k-points): 74 s on 32 vCPUs (AMD EPYC).", "Together these used 7.5 vCPU-hours."]}}